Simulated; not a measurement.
{"material": "amorphous SiO₂/largely crystalline HfO₂ with an oxide layer of 75% Dy and 25% La", "family": "dipole layers between amorphous silica and largely crystalline hafnia", "design": {"dopant": "La", "codopant": "Dy", "share": 75}, "added_cations_1e14_per_cm2": {"Dy": 5.44, "La": 1.81}, "method": "Learned potentials made this structure. NEP89 quenched the two films, and PET-MAD relaxed them, and then, with every mass set to 25 u, melted the middle of the stack at 5000 K, held it at 3200 K for 4.5 ps, cooled it to 1400 K in 9 ps and then to 100 K, and relaxed it. r²SCAN in our DFT code at 500 eV (PAW, Γ point, dipole correction) then relaxed it for up to 12 steps, towards 0.12 eV/Å. Atoms tagged 0 stayed where the potentials put them, and those tagged 2 moved as one body. The undoped stacks' and crystalline oxides' values were calculated beforehand in our DFT code, with the same PAW files. A threshold shift is the vacuum step of a blank, which is the same stack with a layer of HfO₂, less this stack's. The learned potential is poor for open 4f shells, so it melted Y in place of Dy, and only the DFT relaxation tells the two apart. There Dy is trivalent, with its 4f electrons held in the core, so their levels are left out of the gap.", "check_against_measurements": "This method missed its check: for six elements, differences between mean shifts were 0.32 V off, where 0.25 was allowed and predicting no change gives 0.44. That supports a large change's direction, and not its size. The other quantities are unchecked. Measured with Dy alone, in other stacks: about −0.25 V from a 1 nm cap, of which an unknown share reached the interface (Van Elshocht et al., Journal of Vacuum Science and Technology B 27, 209, 2009).", "limits": "There is no silicon channel, gate metal or fixed charge, and the layer was put at the interface by hand. The potentials have no explicit long-range electrostatics. PET-MAD's energies favour large dipoles more than r²SCAN's do, so it probably exaggerates differences between layers. The slab's free faces can set its gap. The melt's height is fixed by an assumed volume for each oxide, which the added thickness mostly repeats.", "note": "This is one small glass. Its step scatters from glass to glass by 0.6 to 1.2 V, depending on the layer, so only the mean of many is a prediction. A state's shares are as our DFT code divides it among the atoms, and another division would give other shares.", "caution": "Some of these results are doubtful; see the notes after them.", "zero_of_the_shifts": "The blank only adds HfO₂ to HfO₂, which should shift nothing, yet its vacuum step lies 0.26 ± 0.05 V from that of the stack with no layer, for an unknown cause. So the zero of these shifts is unsure by about that much, and those from the blank were mostly more negative than the measured ones.", "threshold_shift_of_all_cells_V": {"mean": -0.403, "standard_error": 0.076, "cells": 128, "mean_from_the_stack_with_no_layer": -0.138}, "r2SCAN": {"vacuum_step_hafnia_less_silica_eV": -0.237, "slab_gap_eV": 4.151, "highest_filled_state_shares": {"O": 0.95, "Si": 0.0, "Hf": 0.02, "Dy": 0.02, "La": 0.0}, "lowest_empty_state_shares": {"O": 0.55, "Si": 0.09, "Hf": 0.06, "Dy": 0.18, "La": 0.11}, "threshold_shift_V": -0.217, "largest_force_left_eV_per_angstrom": 0.072, "dopants": {"Dy": {"effective_coordination_number": 5.28, "oxygen_bond_angstrom": 2.263, "share_of_its_oxygens_on_Si": 0.43, "share_of_its_oxygens_on_Hf": 0.65}, "La": {"effective_coordination_number": 6.03, "oxygen_bond_angstrom": 2.432, "share_of_its_oxygens_on_Si": 0.0, "share_of_its_oxygens_on_Hf": 1.0}}, "Si_O_Si_bridges": 43, "oxygens_on_one_Si": 10, "O_O_bonds": 0}, "structure_from_the_learned_potentials": {"cell_angstrom": [10.5, 10.5, 30.0], "elements": "O O Si Si Si O O O Si O O Si O O Si O Si O Si Si O O O O O Si O Si O O O O Si O Si Si O O Si O O O O Si O O O O O O Si O O Si O O O O O O Si O Si O Si Si O O O Si Si O O O O O O O Hf O O Hf O Hf O Hf Hf O Hf O Hf Hf O O Hf O O O Hf O O O O O O Hf O O Hf O O Hf O O Hf O Hf O Hf O Hf Hf Hf O Hf O Hf O O O Hf O O O O O O O O O Hf O O Hf O O O O O O Dy O La O Dy La Dy O O Dy O Dy O Dy", "tags": "11100011100110011011101000011110000000100010011110101111001111101011100022111121112122111221121122212221122111211111211112212211121212112211111211111111111111111111", "positions_angstrom": [[5.521, 9.295, 10.944], [8.532, 9.309, 11.19], [0.659, 6.073, 11.281], [5.177, 0.056, 7.151], [10.236, 8.836, 7.537], [8.065, 0.122, 8.85], [8.867, 1.847, 17.454], [1.316, 10.118, 10.833], [8.257, 9.644, 12.743], [1.141, 4.42, 7.931], [4.697, 5.555, 5.971], [1.948, 3.196, 11.926], [1.368, 2.684, 13.359], [2.021, 5.082, 5.566], [1.091, 3.98, 6.364], [0.97, 7.528, 11.948], [4.694, 7.899, 11.065], [6.965, 6.523, 7.114], [8.62, 9.152, 9.598], [4.859, 5.099, 9.738], [9.61, 5.722, 11.547], [5.476, 10.496, 8.714], [8.587, 3.759, 13.063], [4.266, 1.364, 6.752], [8.49, 2.088, 7.122], [3.159, 6.142, 6.096], [2.283, 10.496, 5.781], [5.118, 0.235, 10.249], [3.545, 2.993, 12.072], [1.511, 2.243, 10.659], [5.11, 6.68, 10.092], [9.384, 10.019, 6.741], [2.674, 8.983, 6.294], [4.204, 9.258, 6.872], [2.622, 1.268, 6.764], [8.585, 3.684, 6.778], [8.774, 4.814, 7.958], [2.877, 6.382, 7.684], [2.056, 0.838, 9.991], [6.706, 0.15, 6.545], [2.934, 7.616, 5.413], [1.292, 8.655, 7.126], [2.356, 9.359, 13.248], [8.154, 0.487, 7.272], [1.854, 2.555, 6.186], [8.044, 7.593, 9.245], [3.259, 4.783, 9.633], [3.146, 8.224, 10.909], [5.496, 4.184, 10.901], [9.471, 7.399, 7.344], [5.145, 2.848, 11.759], [7.084, 4.106, 6.187], [9.497, 9.298, 13.738], [0.513, 2.352, 14.688], [5.73, 1.574, 10.915], [4.919, 7.353, 12.634], [10.009, 3.853, 5.932], [5.543, 4.683, 8.334], [1.037, 6.237, 9.711], [7.202, 5.974, 12.536], [8.691, 5.332, 12.85], [7.173, 8.504, 13.384], [1.904, 8.886, 11.764], [2.164, 1.002, 8.324], [6.382, 7.072, 13.349], [2.068, 5.464, 8.747], [2.088, 3.475, 18.54], [3.561, 0.528, 10.441], [5.748, 2.799, 13.243], [8.352, 6.4, 7.977], [6.032, 5.204, 6.861], [10.206, 9.215, 9.118], [9.434, 3.335, 22.943], [1.928, 10.195, 22.324], [9.952, 1.794, 21.014], [9.347, 9.843, 19.211], [7.122, 6.751, 19.178], [4.765, 2.22, 16.618], [3.371, 8.596, 22.772], [1.314, 7.669, 14.995], [9.553, 9.558, 16.546], [1.034, 6.675, 20.501], [10.012, 8.679, 24.587], [5.811, 3.672, 21.477], [1.959, 1.6, 24.249], [3.14, 1.559, 22.586], [10.379, 8.369, 18.092], [5.038, 5.698, 21.712], [7.691, 2.206, 14.037], [4.188, 3.377, 22.739], [8.745, 1.416, 22.738], [0.57, 0.141, 20.524], [6.368, 9.391, 20.202], [6.869, 4.751, 23.483], [5.947, 0.073, 21.723], [2.389, 5.038, 20.68], [9.825, 7.029, 22.702], [7.271, 7.742, 24.514], [5.996, 6.615, 23.562], [0.938, 1.04, 18.728], [9.939, 10.17, 22.448], [1.563, 3.551, 22.449], [2.04, 8.647, 24.403], [6.99, 1.986, 21.923], [7.145, 1.01, 15.728], [0.685, 6.922, 24.162], [1.782, 6.811, 22.464], [10.08, 3.839, 18.835], [5.758, 7.479, 20.514], [1.911, 6.514, 18.608], [1.951, 5.026, 24.472], [6.866, 2.696, 17.108], [7.405, 4.488, 17.886], [9.814, 6.926, 19.488], [0.277, 2.444, 17.532], [7.471, 7.01, 22.014], [8.778, 5.239, 22.704], [4.555, 6.865, 18.89], [0.837, 3.38, 20.464], [6.796, 3.612, 15.356], [3.072, 8.366, 18.48], [3.082, 5.172, 22.763], [0.571, 3.384, 24.143], [4.85, 3.856, 19.679], [8.441, 8.538, 23.109], [9.954, 1.418, 24.431], [8.076, 10.455, 17.784], [10.248, 5.06, 21.075], [3.992, 10.088, 18.296], [7.438, 10.332, 23.107], [3.457, 5.042, 18.764], [9.975, 5.209, 24.484], [1.16, 8.727, 19.865], [5.455, 8.387, 22.325], [7.662, 4.492, 20.938], [3.51, 8.18, 20.744], [4.0, 6.762, 23.824], [4.366, 0.02, 23.01], [7.004, 8.844, 16.91], [4.474, 4.96, 17.035], [8.549, 5.276, 19.346], [2.093, 1.667, 20.813], [4.728, 1.546, 21.023], [0.746, 10.268, 24.037], [2.841, 5.288, 14.764], [9.686, 6.881, 16.826], [1.571, 8.988, 17.253], [6.108, 6.73, 14.898], [9.654, 1.595, 14.367], [4.109, 8.052, 16.532], [6.012, 6.548, 17.247], [1.506, 4.764, 11.822], [5.175, 10.283, 16.309], [1.328, 1.389, 15.764], [3.344, 7.325, 14.569], [3.785, 1.719, 18.932], [4.539, 3.826, 15.108], [9.278, 6.127, 14.156], [7.556, 0.557, 12.898], [0.806, 9.762, 15.037], [0.258, 3.603, 15.727], [0.559, 5.775, 15.452], [6.436, 1.02, 18.285], [8.497, 8.006, 15.341]]}, "structure_after_r2SCAN": {"cell_angstrom": [10.5, 10.5, 30.0], "elements": "O O Si Si Si O O O Si O O Si O O Si O Si O Si Si O O O O O Si O Si O O O O Si O Si Si O O Si O O O O Si O O O O O O Si O O Si O O O O O O Si O Si O Si Si O O O Si Si O O O O O O O Hf O O Hf O Hf O Hf Hf O Hf O Hf Hf O O Hf O O O Hf O O O O O O Hf O O Hf O O Hf O O Hf O Hf O Hf O Hf Hf Hf O Hf O Hf O O O Hf O O O O O O O O O Hf O O Hf O O O O O O Dy O La O Dy La Dy O O Dy O Dy O Dy", "tags": "11100011100110011011101000011110000000100010011110101111001111101011100022111121112122111221121122212221122111211111211112212211121212112211111211111111111111111111", "positions_angstrom": [[5.565, 9.379, 10.951], [8.485, 9.249, 11.179], [0.732, 6.174, 11.236], [5.177, 0.056, 7.151], [10.236, 8.836, 7.537], [8.065, 0.122, 8.85], [9.055, 1.809, 17.451], [1.351, 10.211, 10.796], [8.221, 9.615, 12.728], [1.141, 4.42, 7.931], [4.697, 5.555, 5.971], [2.062, 3.322, 11.832], [1.481, 2.81, 13.24], [2.021, 5.082, 5.566], [1.091, 3.98, 6.364], [1.052, 7.626, 11.884], [4.741, 7.975, 10.989], [6.965, 6.523, 7.114], [8.615, 9.136, 9.592], [4.874, 5.177, 9.713], [9.695, 5.84, 11.497], [5.476, 10.496, 8.714], [8.75, 3.789, 12.839], [4.266, 1.364, 6.752], [8.49, 2.088, 7.122], [3.159, 6.142, 6.096], [2.283, 10.496, 5.781], [5.162, 0.31, 10.242], [3.652, 3.09, 11.989], [1.596, 2.365, 10.58], [5.119, 6.771, 9.975], [9.384, 10.019, 6.741], [2.674, 8.983, 6.294], [4.204, 9.258, 6.872], [2.622, 1.268, 6.764], [8.585, 3.684, 6.778], [8.774, 4.814, 7.958], [2.877, 6.382, 7.684], [2.108, 0.925, 9.983], [6.706, 0.15, 6.545], [2.934, 7.616, 5.413], [1.292, 8.655, 7.126], [2.447, 9.422, 13.17], [8.154, 0.487, 7.272], [1.854, 2.555, 6.186], [8.047, 7.571, 9.239], [3.28, 4.814, 9.63], [3.198, 8.325, 10.804], [5.572, 4.314, 10.875], [9.471, 7.399, 7.344], [5.243, 2.941, 11.678], [7.084, 4.106, 6.187], [9.524, 9.328, 13.649], [0.585, 2.405, 14.498], [5.808, 1.679, 10.803], [4.97, 7.374, 12.52], [10.009, 3.853, 5.932], [5.543, 4.683, 8.334], [1.056, 6.309, 9.653], [7.325, 6.034, 12.44], [8.804, 5.379, 12.792], [7.182, 8.469, 13.481], [1.974, 8.974, 11.689], [2.164, 1.002, 8.324], [6.406, 7.028, 13.279], [2.068, 5.464, 8.747], [2.474, 3.712, 18.338], [3.611, 0.627, 10.452], [5.887, 2.865, 13.135], [8.352, 6.4, 7.977], [6.032, 5.204, 6.861], [10.206, 9.215, 9.118], [9.959, 3.605, 22.631], [2.453, 10.465, 22.012], [10.431, 2.043, 20.702], [9.773, 10.026, 19.124], [7.505, 6.964, 18.884], [5.066, 2.386, 16.333], [3.896, 8.866, 22.461], [1.213, 7.72, 14.885], [9.705, 9.614, 16.496], [1.445, 6.906, 20.275], [10.538, 8.949, 24.276], [6.322, 3.918, 21.135], [2.484, 1.87, 23.937], [3.665, 1.829, 22.274], [10.716, 8.554, 17.942], [5.565, 5.995, 21.38], [7.856, 2.257, 13.836], [4.713, 3.647, 22.427], [9.27, 1.686, 22.426], [1.058, 0.351, 20.274], [7.012, 9.675, 19.806], [7.394, 5.021, 23.172], [6.463, 0.342, 21.409], [2.881, 5.344, 20.428], [10.35, 7.299, 22.39], [7.796, 8.012, 24.202], [6.521, 6.885, 23.25], [1.38, 1.226, 18.478], [10.464, 10.44, 22.136], [2.089, 3.821, 22.138], [2.565, 8.917, 24.091], [7.491, 2.227, 21.594], [7.414, 1.167, 15.544], [1.21, 7.192, 23.851], [2.307, 7.081, 22.152], [10.451, 4.027, 18.518], [6.181, 7.711, 20.204], [2.226, 6.728, 18.329], [2.476, 5.296, 24.16], [7.204, 2.808, 16.908], [7.753, 4.662, 17.61], [10.171, 7.219, 19.41], [0.4, 2.458, 17.336], [7.989, 7.287, 21.716], [9.304, 5.509, 22.392], [4.919, 7.088, 18.609], [1.299, 3.596, 20.159], [7.146, 3.717, 15.143], [3.42, 8.584, 18.127], [3.607, 5.442, 22.452], [1.096, 3.654, 23.832], [5.266, 4.097, 19.412], [8.966, 8.808, 22.797], [10.48, 1.688, 24.119], [8.134, 10.394, 17.963], [10.75, 5.269, 20.78], [4.318, 10.291, 17.883], [7.963, 10.602, 22.795], [3.803, 5.255, 18.544], [10.5, 5.479, 24.172], [1.63, 8.949, 19.603], [5.98, 8.657, 22.014], [8.151, 4.753, 20.6], [4.065, 8.534, 20.43], [4.526, 7.032, 23.512], [4.892, 0.289, 22.699], [7.174, 8.922, 16.731], [4.834, 5.073, 16.857], [8.992, 5.539, 18.971], [2.567, 1.925, 20.539], [5.217, 1.767, 20.709], [1.272, 10.538, 23.725], [2.886, 5.389, 14.798], [9.838, 6.896, 16.891], [1.831, 9.204, 16.973], [5.965, 6.45, 14.703], [9.822, 1.535, 14.067], [4.282, 8.201, 16.221], [6.347, 6.607, 17.027], [1.624, 4.895, 11.759], [5.477, 10.444, 15.895], [1.423, 1.485, 15.583], [3.311, 7.428, 14.453], [4.169, 1.924, 18.617], [4.854, 4.096, 14.94], [9.378, 6.09, 14.148], [7.484, 0.513, 12.845], [0.865, 9.893, 14.894], [0.183, 3.608, 15.526], [0.695, 5.762, 15.514], [6.636, 1.216, 18.115], [8.775, 8.039, 15.29]]}, "notes_on_the_results": {"known_limit": "Where our DFT code holds a lanthanide's 4f shell in the core, it uses pslibrary's PAW files with an added f projector. That projector was set by agreement with VASP, so a repeat in VASP isn't wholly independent. "}, "run_times": ["melt and quench of 2 cells with the learned potential PET-MAD, 64 runs (164 atoms): 2,496 to 7,906 s each on 4 vCPUs (AMD EPYC, Intel Xeon).", "r²SCAN relaxation in our DFT code, 128 runs (164 atoms): 144 to 1,318 s each on 16 vCPUs (AMD EPYC, Intel Xeon).", "HSE06 single point in our DFT code, 4 runs (164 atoms): 440 to 667 s each on 16 vCPUs (AMD EPYC)."]}